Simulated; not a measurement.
{"formula": "C9H14CdKN3O10", "space_group": "P-1", "property": "relaxed structure and formation energy", "method": {"name": "r²SCAN+rVV10", "program": "dft", "known_error": "On molecular and organic crystals with hydrogen in our tests, none with a Hubbard U, it put 14 formation energies 0.1 eV per atom below their measured enthalpies, and made volumes 5% too small, on average. Its competing phases and elements may have used any of our builds. Put on one zero, their energies agreed within 0.13 meV per atom in nine of ten, but about one magnetic run in fifty ended in another state."}, "notes": ["The hull is built from a list of measured and predicted phases of these elements, in the same method. Most of those were relaxed by a learned potential and then loosely by DFT, which in a few left the potential's cell as it was.", "The formation energy leaves out zero-point energy, which matters with so much hydrogen.", "An organic compound can lie far above the hull and still keep, since its bonds change only over high barriers.", "The groups are judged by their atoms' distances, and leave out bonds to metals.", "A label such as C1 counts that element's sites, in the structure's order.", "Our list of phases has no other structure of this formula, so none was compared.", "The gap in r²SCAN+rVV10 is typically 20 to 30% too narrow, by our tests."], "caution": "Some of these results are doubtful; see the notes after them.", "values": {"formation_energy_eV_per_atom": -0.794, "energy_above_hull_meV_per_atom": 97, "cohesive_energy_eV_per_atom": 4.67, "band_gap_eV": 5.04, "gap_is_direct": false, "least_direct_gap_eV": 5.07, "density_g_per_cm3": 2.21, "volume_Å3_per_atom": 9.42, "magnetic_order": "none", "covalent_groups_of_non_metals_per_formula_unit": {"C9H8N3O7": 1, "H2O": 3}, "dimensions_of_bonding": 3, "is_polar": false, "nearest_neighbours_Å": {"O–H": 0.97, "C–H": 1.09, "C–O": 1.22, "C–N": 1.35, "Cd–N": 2.23, "K–O": 2.6}, "neighbours": {"K": "7 O at 2.60 to 3.07 Å", "Cd": "1 N at 2.23 Å and 5 O at 2.32 to 2.43 Å", "C1 and C8": "2 H at 1.09 Å (110° apart), 1 N at 1.46 to 1.47 Å and 1 C at 1.52 Å (N–C–C 110 to 114°)", "C2 and C6": "2 H at 1.09 to 1.10 Å (106 to 107° apart) and 2 C at 1.51 to 1.52 Å (C–C–C 111 to 115°)", "C3 and C7": "2 O at 1.26 to 1.28 Å (121° apart) and 1 C at 1.51 Å", "C4, C5 and C9": "1 O at 1.22 to 1.24 Å and 2 N at 1.35 to 1.39 Å", "O1": "1 C at 1.22 Å and 1 K at 2.60 Å", "O2": "1 C at 1.24 Å and 1 K at 3.07 Å", "O3 and O8": "1 C at 1.26 to 1.27 Å, 1 Cd at 2.32 to 2.38 Å (C–O–Cd 91 to 94°) and 1 K at 2.79 to 2.84 Å", "O4 and O5": "2 H at 0.97 to 0.98 Å (106 to 107° apart) and 1 K at 2.64 to 2.73 Å", "O6 and O10": "1 C at 1.26 to 1.28 Å and 1 Cd at 2.34 to 2.43 Å (C–O–Cd 89 to 92°)", "O7": "2 H at 0.97 and 0.98 Å (103° apart), 1 Cd at 2.38 Å and 1 K at 2.70 Å", "O9": "1 C at 1.23 Å", "N1 and N2": "3 C at 1.38 to 1.47 Å", "N3": "2 C at 1.35 and 1.36 Å (123° apart) and 1 Cd at 2.23 Å", "H1, H2, H3, H4, H8, H12, H13 and H14": "1 C at 1.09 to 1.10 Å", "H5, H6, H9 and H11": "1 O at 0.97 to 0.98 Å, facing 1 O at 1.77 to 1.93 Å (O–H···O 144 to 173°)", "H7": "1 O at 0.97 Å, facing 1 O at 2.04 Å (O–H···O 131°)", "H10": "1 O at 0.98 Å, facing 1 O at 1.72 Å (O–H···O 173°)"}, "shortest_distances_of_other_pairs_Å": {"Cd–C": 2.71, "K–Cd": 3.85}, "lowest_mixture_of_other_formulas": [{"formula": "(NH4)2CO3·H2O", "space_group": "Pnma", "share_of_atoms": 0.391, "formation_energy_eV_per_atom": -0.855, "structure_is_from": "OQMD"}, {"formula": "NH4CH2O2N", "space_group": "Ibam", "share_of_atoms": 0.181, "formation_energy_eV_per_atom": -0.731, "structure_is_from": "the Materials Project"}, {"formula": "C", "share_of_atoms": 0.158}, {"formula": "K4(CO3)2·3H2O", "space_group": "C2/c", "share_of_atoms": 0.138, "formation_energy_eV_per_atom": -1.595, "structure_is_from": "the Materials Project"}, {"formula": "CdCO3", "space_group": "R-3c", "share_of_atoms": 0.132, "formation_energy_eV_per_atom": -1.547, "structure_is_from": "the Materials Project"}], "energy_above_that_mixture_meV_per_atom": 97}, "structure": {"cell": {"a": 8.34, "b": 9.386, "c": 9.819, "alpha": 95.63, "beta": 91, "gamma": 110.44}, "sites": [["K", "2i", 0.0447, 0.2932, 0.1628], ["Cd", "2i", 0.493, 0.6716, 0.7404], ["C", "2i", -0.0097, 0.8135, 0.4094], ["C", "2i", 0.0006, 0.6626, 0.3458], ["C", "2i", 0.176, 0.455, 0.6913], ["C", "2i", 0.2265, 0.942, 0.5779], ["C", "2i", 0.2328, 0.0394, 0.3566], ["C", "2i", 0.344, 0.1792, 0.8431], ["C", "2i", 0.4072, 0.2271, 0.9911], ["C", "2i", 0.4394, 0.0922, 0.7592], ["C", "2i", 0.4609, 0.1653, 0.5229], ["O", "2i", 0.1567, 0.8504, 0.6574], ["O", "2i", 0.1582, 0.0343, 0.2451], ["O", "2i", 0.1954, 0.5665, 0.7799], ["O", "2i", 0.2004, 0.8436, 0.0298], ["O", "2i", 0.2534, 0.5764, 0.1094], ["O", "2i", 0.3037, 0.4389, 0.6308], ["O", "2i", 0.3032, 0.429, 0.3549], ["O", "2i", 0.3689, 0.3346, 0.0544], ["O", "2i", 0.4001, 0.7335, 0.4428], ["O", "2i", 0.5093, 0.8396, 0.9491], ["N", "2i", 0.1577, 0.9323, 0.4467], ["N", "2i", 0.3756, 0.064, 0.6149], ["N", "2i", 0.387, 0.147, 0.3954], ["H", "2i", 0.0741, 0.1409, 0.6627], ["H", "2i", 0.0798, 0.2042, 0.4977], ["H", "2i", 0.0754, 0.6768, 0.2549], ["H", "2i", 0.0658, 0.6168, 0.4186], ["H", "2i", 0.229, 0.6545, 0.0637], ["H", "2i", 0.1932, 0.9171, 0.1046], ["H", "2i", 0.3049, 0.524, 1.0438], ["H", "2i", 0.2081, 0.1076, 0.8436], ["H", "2i", 0.3205, 0.8774, 0.0073], ["H", "2i", 0.3063, 0.4261, 0.4548], ["H", "2i", 0.3348, 0.5377, 0.3457], ["H", "2i", 0.3508, 0.2818, 0.7963], ["H", "2i", 0.4228, -0.0172, 0.7961], ["H", "2i", 0.425, 0.8392, 0.2387]], "relaxed_in": "r²SCAN+rVV10", "before_relaxation": {"source": "a measured one from the Crystallography Open Database", "space_group": "P-1", "cell": {"a": 8.571, "b": 9.793, "c": 9.91, "alpha": 97.99, "beta": 90.62, "gamma": 112.72}, "sites": [["K", "2i", 0.0508, 0.2848, 0.1794], ["Cd", "2i", 0.4799, 0.6758, 0.7306], ["C", "2i", 0.0014, 0.8203, 0.4004], ["C", "2i", 0.0099, 0.6718, 0.3467], ["C", "2i", 0.1633, 0.4536, 0.6849], ["C", "2i", 0.2315, 0.9538, 0.5769], ["C", "2i", 0.2465, 0.0462, 0.3602], ["C", "2i", 0.3623, 0.191, 0.8503], ["C", "2i", 0.4248, 0.234, 0.9997], ["C", "2i", 0.445, 0.1016, 0.7638], ["C", "2i", 0.4691, 0.1737, 0.5326], ["O", "2i", 0.1561, 0.8665, 0.6521], ["O", "2i", 0.1767, 0.042, 0.2506], ["O", "2i", 0.178, 0.577, 0.7483], ["O", "2i", 0.1848, 0.8502, 0.0172], ["O", "2i", 0.2137, 0.5295, 0.0631], ["O", "2i", 0.2932, 0.4312, 0.6453], ["O", "2i", 0.3215, 0.4229, 0.3675], ["O", "2i", 0.3836, 0.3305, 0.0708], ["O", "2i", 0.3953, 0.7231, 0.4264], ["O", "2i", 0.4885, 0.825, 0.9489], ["N", "2i", 0.1688, 0.9406, 0.4447], ["N", "2i", 0.382, 0.0733, 0.6185], ["N", "2i", 0.4006, 0.1543, 0.404], ["H", "2i", 0.052, 0.1499, 0.6705], ["H", "2i", 0.0696, 0.1919, 0.5229], ["H", "2i", 0.0709, 0.681, 0.2644], ["H", "2i", 0.0731, 0.6464, 0.414], ["H", "2i", 0.154, 0.574, 0.037], ["H", "2i", 0.19, 0.912, 0.079], ["H", "2i", 0.24, 0.484, 0.997], ["H", "2i", 0.2409, 0.1329, 0.8438], ["H", "2i", 0.283, 0.865, 0.001], ["H", "2i", 0.314, 0.412, 0.444], ["H", "2i", 0.352, 0.506, 0.376], ["H", "2i", 0.3812, 0.2818, 0.8124], ["H", "2i", 0.4201, 0.0068, 0.7962], ["H", "2i", 0.4329, 0.8437, 0.2278]]}}, "measured": ["The calculation began from the structure of COD 7224400 (Bai et al., CrystEngComm, 2016, doi:10.1039/C6CE00170J)."], "notes_on_the_results": {"notes": ["DFT reaches this structure both by itself and after a learned potential has taken the relaxation's first steps. No distortion of lower symmetry was looked for, except any that an order of spins or orbitals brings, so the crystal may be unstable against one.", "The crystal's relaxation moved far from the starting structure.", "Its volume ends 6% smaller than in the measured structure from which it began.", "The formation energy is relative to bcc K, hcp Cd, graphite, O₂ molecules, N₂ molecules and H₂ molecules.", "No moments survive from a start with parallel spins.", "The band gap is indirect, from the zone-boundary point k = (0.5, 0, −0.5) to a point near k = (−0.32, 0.33, 0.08). The least direct gap lies at a point near k = (−0.2, 0.11, 0.1). Here k is in the reciprocal axes of the conventional cell."]}, "run_times": {"relaxation_and_ground_state": ["The learned potential PET-MAD, first guess at the structure, which DFT may not use (76 atoms): 78 s on 4 vCPUs (AMD EPYC).", "r²SCAN+rVV10 single point, 3 runs (76 atoms): from 20 s (18 k-points, spin-polarised) to 26 s (60 k-points) on 16 vCPUs (AMD EPYC), summing to 68 s.", "r²SCAN+rVV10 relaxation, 2 runs (76 atoms): 35 s (8 k-points, 13 steps) and 42 s (18 k-points, 14 steps) on 16 vCPUs (AMD EPYC).", "r²SCAN+rVV10 single point with band energies, 3 runs (76 atoms, 18 k-points): from 15 s (bands at 15 k-points) to 49 s (bands at 70 k-points) on 16 vCPUs (AMD EPYC), summing to 1.7 min.", "Together these used 71 vCPU-minutes."]}}